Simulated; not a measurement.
{"material": "Sn(100) on Sn-ended Ti₂SnC(0001) (211 MAX structure)", "family": "metal films on conducting carbides and nitrides", "design": {"metal": "Sn(100)", "substrate": "Ti2SnC(0001):Sn"}, "interface": "Sn(100) on Sn-ended Ti₂SnC(0001) (211 MAX structure)", "metal_structure": "β-tin", "model": "A clean film on a clean face, at 0 K. It is strained to a common cell with at least six of its atoms to a layer, and never to a smaller one or a multiple of that, even where the two lattices match, so it usually meets the face at many different sites. The work of adhesion is the work to part them, or twice the metal's surface energy if that is less. The contact angle follows from it by the Young–Dupré equation.", "method": "r²SCAN+rVV10 with PAW at 450 eV, in the DFT code. The learned potential PET-MAD searched for the face's reconstruction and the film's placing, and DFT relaxed the lowest that it found, with the ceramic's lower half held and the film's outer layers rigid. There is no dipole correction. Each material's crystal and surface energy, and an insulator's band edges, were calculated once beforehand, and aren't among this design's timed runs.", "check_against_measurements": {"summary": "The work of adhesion was compared with published wetting, mostly read at second hand (Samsonov 1980, Xiao 1996, Nicholas 1998, Frage 2002, and others). Nearly all is of liquid drops, whose works were divided by 0.78, the median ratio of the liquids' measured tensions to the calculated surface energies. Only six pairs on these crystals were scored, too few for a verdict. Changes between Ag, Cu, Co and Ni on TiN were 0.89 J/m² off, against 1.68 for predicting none. The one change of substrate was 2.7 J/m² off, against a single doubtful angle for Co on ZrN, so the least change is supported only for a change of metal. On TiN and TiC, Ag, Cu, Co and Sn came out 0.5 to 1.2 J/m² too high. Pairs that reacted in the laboratory or were disputed were left out, though some are allowed here, such as Co on TiC. The angle was not scored, and the height is unchecked. Those six are all on the rock salt structure. Two that were found later, Cu on Mo₂C and Ag on Ti₂SnC, were missed by 0.1 and 0.2 J/m². The second was calculated to wet fully, so its value is just twice silver's surface energy. The other structures are unchecked, as are films of Sb, Bi and compounds.", "properties": {"work of adhesion": {"bar": "missed, with an error in a change of 1.30 J/m² where at most 0.45 was allowed, on 4 independent changes where 8 were needed", "least_change_taken_as_resolved": "1.5 J/m²"}}}, "warnings": ["This face's ending names its highest atoms, or an ionic crystal's highest cation, which needn't make up its whole outer plane."], "caution": "Some of these results are doubtful; see the notes after them.", "work_of_adhesion_J_per_m2": 1.19, "work_to_part_J_per_m2": 1.27, "work_to_part_before_sides_relax_J_per_m2": 1.57, "work_to_part_by_PET_MAD_J_per_m2": 1.01, "given_back_as_sides_relax_J_per_m2": {"film": 0.22, "ceramic": 0.09}, "contact_angle_degrees": 0, "metal_surface_energy_J_per_m2": 0.59, "ceramic_surface_energy_mean_of_both_faces_J_per_m2": 2.21, "first_layer_above_highest_ceramic_atom_angstrom": 2.84, "first_layer_to_nearest_ceramic_atom": {"Sn–Ti": {"least_angstrom": 5.54, "mean_angstrom": 5.61, "film_atoms": 12, "film_atoms_near_the_least": 12, "near_means_within_angstrom": 0.35}, "Sn–C": {"least_angstrom": 6.62, "mean_angstrom": 6.68, "film_atoms": 12, "film_atoms_near_the_least": 12, "near_means_within_angstrom": 0.35}, "Sn–Sn": {"least_angstrom": 2.98, "mean_angstrom": 3.01, "film_atoms": 12, "film_atoms_near_the_least": 12, "near_means_within_angstrom": 0.35}}, "in_the_top_angstrom_of_a_cell_of_the_bare_face": "1 Sn", "area_angstrom2": 112.1, "film_principal_strains": [0.0412, -0.0302], "angle_as_laid_between_film_shortest_in_plane_bond_and_face_shortest_repeat_degrees": 2.2, "k_mesh": [3, 3, 1], "crystals": ["Ti₂SnC is indexed in P63/mmc, with a = 3.156 Å, c = 13.692 Å, as DFT relaxed it. It started from the Materials Project's entry mp-3871, which PET-MAD relaxed first."], "registry": "Every atom of the first layer ends atop one Sn of the ceramic, within 0.25 Å sideways.", "structure_relaxed_by_PET_MAD": {"cell_angstrom": [[-3.156, 10.933, 0.0], [-7.89, -8.2, 0.0], [0.0, 0.0, 34.32]], "elements": ["Ti", "Ti", "Ti", "Ti", "Ti", "Ti", "Ti", "Ti", "Ti", "Ti", "Ti", "Ti", "Ti", "C", "C", "C", "C", "C", "C", "C", "C", "C", "C", "C", "C", "C", "Ti", "Ti", "Ti", "Ti", "Ti", "Ti", "Ti", "Ti", "Ti", "Ti", "Ti", "Ti", "Ti", "Sn", "Sn", "Sn", "Sn", "Sn", "Sn", "Sn", "Sn", "Sn", "Sn", "Sn", "Sn", "Sn", "Ti", "Ti", "Ti", "Ti", "Ti", "Ti", "Ti", "Ti", "Ti", "Ti", "Ti", "Ti", "Ti", "C", "C", "C", "C", "C", "C", "C", "C", "C", "C", "C", "C", "C", "Ti", "Ti", "Ti", "Ti", "Ti", "Ti", "Ti", "Ti", "Ti", "Ti", "Ti", "Ti", "Ti", "Sn", "Sn", "Sn", "Sn", "Sn", "Sn", "Sn", "Sn", "Sn", "Sn", "Sn", "Sn", "Sn", "Sn", "Sn", "Sn", "Sn", "Sn", "Sn", "Sn", "Sn", "Sn", "Sn", "Sn", "Sn", "Sn", "Sn", "Sn", "Sn", "Sn", "Sn", "Sn", "Sn", "Sn", "Sn", "Sn", "Sn", "Sn", "Sn", "Sn", "Sn", "Sn", "Sn", "Sn", "Sn", "Sn", "Sn", "Sn", "Sn", "Sn", "Sn", "Sn", "Sn", "Sn", "Sn", "Sn", "Sn", "Sn", "Sn", "Sn", "Sn"], "positions_angstrom": [[-6.312, -3.644, 5.5], [-7.89, -0.911, 5.5], [-9.468, 1.822, 5.5], [-4.734, -0.911, 5.5], [-6.312, 1.822, 5.5], [-7.89, 4.556, 5.5], [-3.156, 1.822, 5.5], [-4.734, 4.556, 5.5], [-6.312, 7.289, 5.5], [-7.89, -6.378, 5.5], [-1.578, 4.556, 5.5], [-3.156, 7.289, 5.5], [-1.578, -0.911, 5.5], [-6.312, -5.466, 6.545], [-7.89, -2.733, 6.545], [-9.468, 0.0, 6.545], [-4.734, -2.733, 6.545], [-6.312, 0.0, 6.545], [-7.89, 2.733, 6.545], [-3.156, 0.0, 6.545], [-4.734, 2.733, 6.545], [-6.312, 5.467, 6.545], [-11.046, 2.733, 6.545], [-1.578, 2.733, 6.545], [-3.156, 5.467, 6.545], [-4.734, 8.2, 6.545], [-4.734, -4.555, 7.696], [-6.312, -1.822, 7.696], [-7.89, 0.912, 7.696], [-3.156, -1.822, 7.696], [-4.734, 0.912, 7.696], [-6.312, 3.645, 7.696], [-1.578, 0.912, 7.696], [-3.156, 3.645, 7.696], [-4.734, 6.378, 7.696], [-9.468, 3.645, 7.696], [-7.89, -4.555, 7.696], [-9.468, -1.822, 7.696], [-3.156, 9.111, 7.696], [-6.312, -3.644, 10.012], [-7.89, -0.911, 10.012], [-9.468, 1.822, 10.012], [-4.734, -0.911, 10.012], [-6.312, 1.822, 10.012], [-7.89, 4.556, 10.012], [-3.156, 1.822, 10.012], [-4.734, 4.556, 10.012], [-6.312, 7.289, 10.012], [-7.89, -6.378, 10.012], [-1.578, 4.556, 10.012], [-3.156, 7.289, 10.012], [-1.578, -0.911, 10.012], [-4.738, -4.555, 12.348], [-6.315, -1.82, 12.348], [-7.891, 0.912, 12.347], [-3.16, -1.82, 12.347], [-4.736, 0.914, 12.347], [-6.312, 3.646, 12.348], [-1.58, 0.912, 12.348], [-3.158, 3.647, 12.347], [-4.737, 6.381, 12.348], [-9.469, 3.645, 12.347], [-7.892, -4.554, 12.347], [-9.47, -1.82, 12.347], [-3.159, 9.112, 12.347], [-6.317, -5.469, 13.47], [-7.892, -2.732, 13.469], [-9.471, -0.0, 13.468], [-4.739, -2.733, 13.47], [-6.315, 0.001, 13.47], [-7.891, 2.732, 13.469], [-3.161, 0.002, 13.468], [-4.733, 2.734, 13.47], [-6.315, 5.468, 13.47], [-0.002, -0.001, 13.466], [-1.58, 2.735, 13.467], [-3.159, 5.47, 13.469], [-4.739, 8.204, 13.469], [-6.317, -3.646, 14.592], [-7.893, -0.91, 14.596], [-9.47, 1.82, 14.591], [-4.739, -0.909, 14.593], [-6.311, 1.822, 14.593], [-7.892, 4.553, 14.592], [-3.15, 1.822, 14.593], [-4.736, 4.56, 14.592], [-6.318, 7.291, 14.593], [-7.9, -6.385, 14.591], [-1.58, 4.558, 14.591], [-3.161, 7.293, 14.592], [-1.585, -0.901, 14.592], [-4.755, -4.572, 16.933], [-6.32, -1.828, 16.953], [-7.886, 0.907, 16.949], [-3.174, -1.815, 16.938], [-4.717, 0.919, 16.943], [-6.3, 3.636, 16.934], [-1.584, 0.914, 17.092], [-3.158, 3.658, 16.93], [-4.749, 6.402, 16.935], [-9.472, 3.629, 16.929], [-7.901, -4.577, 16.931], [-9.477, -1.815, 16.945], [-3.182, 9.128, 16.93], [-4.561, 0.931, 19.912], [-4.736, 6.32, 19.884], [-7.737, 0.889, 19.92], [-4.704, -4.513, 19.874], [-9.558, -1.669, 19.901], [-7.973, -4.694, 19.876], [-6.375, 3.655, 19.878], [-3.147, -1.738, 19.903], [-9.541, 3.627, 19.877], [-6.421, -1.96, 19.925], [-11.127, 1.05, 19.874], [-10.978, -4.609, 19.882], [-2.936, 4.393, 22.944], [-1.255, -1.046, 22.902], [-6.08, 3.546, 22.945], [-4.444, -1.907, 22.933], [-9.203, 2.64, 22.937], [-7.602, -2.858, 22.943], [-3.214, 1.334, 22.923], [-4.812, 6.825, 22.939], [-6.411, 0.496, 22.92], [-7.972, 5.975, 22.941], [-9.567, -0.481, 22.927], [-7.987, -5.901, 22.929], [-3.852, 1.196, 25.886], [-5.43, 6.663, 25.886], [-7.008, 0.285, 25.886], [-5.43, -5.181, 25.886], [-10.164, -0.626, 25.886], [-8.586, -6.092, 25.886], [-5.43, 3.702, 25.886], [-3.852, -1.765, 25.886], [-8.586, 2.791, 25.886], [-7.008, -2.676, 25.886], [-11.742, 1.88, 25.886], [-10.164, -3.587, 25.886], [-3.063, 4.385, 28.82], [-1.484, -1.081, 28.82], [-6.219, 3.474, 28.82], [-4.641, -1.992, 28.82], [-9.375, 2.563, 28.82], [-7.797, -2.903, 28.82], [-3.063, 1.424, 28.82], [-4.641, 6.891, 28.82], [-6.219, 0.513, 28.82], [-7.797, 5.98, 28.82], [-9.375, -0.398, 28.82], [-7.797, -5.864, 28.82]]}, "structure_relaxed_by_DFT": {"cell_angstrom": [[-3.156, 10.933, 0.0], [-7.89, -8.2, 0.0], [0.0, 0.0, 34.32]], "elements": ["Ti", "Ti", "Ti", "Ti", "Ti", "Ti", "Ti", "Ti", "Ti", "Ti", "Ti", "Ti", "Ti", "C", "C", "C", "C", "C", "C", "C", "C", "C", "C", "C", "C", "C", "Ti", "Ti", "Ti", "Ti", "Ti", "Ti", "Ti", "Ti", "Ti", "Ti", "Ti", "Ti", "Ti", "Sn", "Sn", "Sn", "Sn", "Sn", "Sn", "Sn", "Sn", "Sn", "Sn", "Sn", "Sn", "Sn", "Ti", "Ti", "Ti", "Ti", "Ti", "Ti", "Ti", "Ti", "Ti", "Ti", "Ti", "Ti", "Ti", "C", "C", "C", "C", "C", "C", "C", "C", "C", "C", "C", "C", "C", "Ti", "Ti", "Ti", "Ti", "Ti", "Ti", "Ti", "Ti", "Ti", "Ti", "Ti", "Ti", "Ti", "Sn", "Sn", "Sn", "Sn", "Sn", "Sn", "Sn", "Sn", "Sn", "Sn", "Sn", "Sn", "Sn", "Sn", "Sn", "Sn", "Sn", "Sn", "Sn", "Sn", "Sn", "Sn", "Sn", "Sn", "Sn", "Sn", "Sn", "Sn", "Sn", "Sn", "Sn", "Sn", "Sn", "Sn", "Sn", "Sn", "Sn", "Sn", "Sn", "Sn", "Sn", "Sn", "Sn", "Sn", "Sn", "Sn", "Sn", "Sn", "Sn", "Sn", "Sn", "Sn", "Sn", "Sn", "Sn", "Sn", "Sn", "Sn", "Sn", "Sn", "Sn"], "positions_angstrom": [[-6.312, -3.644, 5.5], [-7.89, -0.911, 5.5], [-9.468, 1.822, 5.5], [-4.734, -0.911, 5.5], [-6.312, 1.822, 5.5], [-7.89, 4.556, 5.5], [-3.156, 1.822, 5.5], [-4.734, 4.556, 5.5], [-6.312, 7.289, 5.5], [-7.89, -6.378, 5.5], [-1.578, 4.556, 5.5], [-3.156, 7.289, 5.5], [-1.578, -0.911, 5.5], [-6.312, -5.466, 6.545], [-7.89, -2.733, 6.545], [-9.468, 0.0, 6.545], [-4.734, -2.733, 6.545], [-6.312, 0.0, 6.545], [-7.89, 2.733, 6.545], [-3.156, 0.0, 6.545], [-4.734, 2.733, 6.545], [-6.312, 5.467, 6.545], [-11.046, 2.733, 6.545], [-1.578, 2.733, 6.545], [-3.156, 5.467, 6.545], [-4.734, 8.2, 6.545], [-4.734, -4.555, 7.696], [-6.312, -1.822, 7.696], [-7.89, 0.912, 7.696], [-3.156, -1.822, 7.696], [-4.734, 0.912, 7.696], [-6.312, 3.645, 7.696], [-1.578, 0.912, 7.696], [-3.156, 3.645, 7.696], [-4.734, 6.378, 7.696], [-9.468, 3.645, 7.696], [-7.89, -4.555, 7.696], [-9.468, -1.822, 7.696], [-3.156, 9.111, 7.696], [-6.312, -3.644, 10.012], [-7.89, -0.911, 10.012], [-9.468, 1.822, 10.012], [-4.734, -0.911, 10.012], [-6.312, 1.822, 10.012], [-7.89, 4.556, 10.012], [-3.156, 1.822, 10.012], [-4.734, 4.556, 10.012], [-6.312, 7.289, 10.012], [-7.89, -6.378, 10.012], [-1.578, 4.556, 10.012], [-3.156, 7.289, 10.012], [-1.578, -0.911, 10.012], [-4.738, -4.558, 12.317], [-6.315, -1.822, 12.32], [-7.893, 0.909, 12.319], [-3.161, -1.822, 12.319], [-4.735, 0.912, 12.32], [-6.311, 3.643, 12.317], [-1.58, 0.91, 12.318], [-3.157, 3.644, 12.32], [-4.737, 6.38, 12.317], [-9.47, 3.642, 12.319], [-7.892, -4.558, 12.321], [-9.47, -1.823, 12.32], [-3.161, 9.11, 12.32], [-6.316, -5.472, 13.44], [-7.892, -2.734, 13.439], [-9.471, -0.003, 13.438], [-4.74, -2.733, 13.437], [-6.316, -0.0, 13.438], [-7.892, 2.729, 13.436], [-3.163, 0.002, 13.438], [-4.733, 2.734, 13.441], [-6.314, 5.466, 13.434], [-0.004, -0.005, 13.438], [-1.577, 2.733, 13.439], [-3.157, 5.467, 13.437], [-4.741, 8.202, 13.441], [-6.315, -3.645, 14.547], [-7.892, -0.912, 14.556], [-9.472, 1.816, 14.55], [-4.741, -0.907, 14.552], [-6.314, 1.821, 14.547], [-7.888, 4.55, 14.544], [-3.146, 1.822, 14.552], [-4.735, 4.56, 14.546], [-6.322, 7.288, 14.546], [-7.898, -6.392, 14.552], [-1.576, 4.555, 14.552], [-3.161, 7.288, 14.547], [-1.592, -0.9, 14.551], [-4.759, -4.579, 16.88], [-6.33, -1.84, 16.913], [-7.872, 0.902, 16.908], [-3.195, -1.82, 16.886], [-4.703, 0.925, 16.888], [-6.287, 3.634, 16.88], [-1.58, 0.908, 17.055], [-3.144, 3.668, 16.882], [-4.75, 6.403, 16.883], [-9.457, 3.612, 16.873], [-7.896, -4.593, 16.877], [-9.478, -1.803, 16.905], [-3.194, 9.127, 16.87], [-4.507, 0.976, 19.892], [-4.773, 6.344, 19.885], [-7.652, 0.856, 19.953], [-4.719, -4.558, 19.88], [-9.583, -1.592, 19.931], [-7.962, -4.784, 19.857], [-6.344, 3.662, 19.878], [-3.222, -1.74, 19.901], [-9.516, 3.55, 19.865], [-6.48, -2.034, 19.967], [-11.207, 1.072, 19.844], [-10.954, -4.543, 19.886], [-2.941, 4.361, 22.892], [-1.198, -1.054, 22.861], [-6.092, 3.539, 22.897], [-4.39, -1.883, 22.872], [-9.189, 2.7, 22.871], [-7.576, -2.859, 22.898], [-3.227, 1.302, 22.873], [-4.784, 6.814, 22.896], [-6.421, 0.482, 22.878], [-7.955, 6.023, 22.897], [-9.557, -0.474, 22.882], [-8.018, -5.88, 22.893], [-3.85, 1.197, 25.91], [-5.428, 6.663, 25.91], [-7.006, 0.286, 25.91], [-5.428, -5.181, 25.91], [-10.163, -0.626, 25.91], [-8.585, -6.092, 25.91], [-5.428, 3.702, 25.91], [-3.85, -1.764, 25.91], [-8.585, 2.791, 25.91], [-7.007, -2.676, 25.91], [-11.741, 1.88, 25.91], [-10.163, -3.587, 25.91], [-3.061, 4.385, 28.843], [-1.483, -1.081, 28.843], [-6.218, 3.474, 28.843], [-4.639, -1.992, 28.843], [-9.374, 2.563, 28.843], [-7.796, -2.903, 28.843], [-3.061, 1.424, 28.843], [-4.64, 6.891, 28.843], [-6.218, 0.513, 28.843], [-7.796, 5.98, 28.843], [-9.374, -0.398, 28.843], [-7.796, -5.864, 28.843]]}, "work_of_adhesion_is_capped": "The calculated work to part is larger than the metal's own work of cohesion, so the work of adhesion is the latter. The work to part is the interface's, and a margin of under about 0.1 J/m² doesn't settle which would break first.", "notes_on_the_results": {"warnings": ["The first layer's atoms have moved sideways against one another by 1.0 Å in rms, so that layer has turned or rearranged under the rest of the film, and the results are for that structure. In PET-MAD this placing takes 1.01 J/m² to part, against a median of 0.98 for all 16."]}, "run_times": ["search of a film's placings with PET-MAD (152 atoms): 90 s on 16 vCPUs (AMD EPYC).", "r²SCAN+rVV10 relaxation of a slab, 5 runs (48 to 152 atoms): 48 to 765 s each on 16 vCPUs (AMD EPYC)."]}